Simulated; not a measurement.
{"formula": "Ru3Rh6Pt2", "space_group": "P-1", "property": "relaxed structure and formation energy", "method": {"name": "r²SCAN", "program": "dft", "known_error": "On alloys and other crystals with few anions or none in our tests, it missed measured formation enthalpies by 0.05 eV per atom and volumes by 1.5% on average. Its competing phases and elements may have used any of our builds. Put on one zero, their energies agreed within 0.13 meV per atom in nine of ten, but about one magnetic run in fifty ended in another state."}, "notes": ["A learned potential took the relaxation's first steps, and DFT finished it. No distortion of lower symmetry was looked for, except any that an order of spins or orbitals brings, so the crystal may be unstable against one.", "The values with spin–orbit coupling rest on a further run, with no atom moved. All the others leave it out.", "The hull is built from a list of measured and predicted phases of these elements, in the same method. Most of those were relaxed by a learned potential and then loosely by DFT, which in a few left the potential's cell as it was.", "In our tests the cohesive energies of 22 transition metals missed by 0.4 eV per atom on average, and a compound carries its elements' errors in proportion.", "The states at the Fermi level are averaged over about 0.1 eV.", "A label such as Ru1 counts that element's sites, in the structure's order.", "The formation energy is relative to hcp Ru, fcc Rh and fcc Pt.", "Our list of phases has no other structure of this formula, so none was compared."], "structure": {"cell": {"a": 4.674, "b": 6.046, "c": 6.043, "alpha": 107.63, "beta": 104.98, "gamma": 97.44}, "sites": [["Ru", "1a", 0, 0, 0], ["Ru", "2i", 0.3669, 0.2808, 0.4519], ["Rh", "2i", 0.1824, 0.6416, 0.7278], ["Rh", "2i", 0.2775, 0.4531, 0.0953], ["Rh", "2i", 0.4579, 0.0891, 0.8205], ["Pt", "2i", 0.0905, 0.8173, 0.3617]], "relaxed_in": "r²SCAN", "before_relaxation": {"source": "a calculated one from the Alexandria database", "space_group": "P-1", "cell": {"a": 4.721, "b": 6.104, "c": 6.107, "alpha": 107.68, "beta": 105.06, "gamma": 97.34}, "sites": [["Ru", "1a", 0, 0, 0], ["Ru", "2i", 0.3668, 0.2805, 0.4517], ["Rh", "2i", 0.1822, 0.6413, 0.7277], ["Rh", "2i", 0.2768, 0.4528, 0.0952], ["Rh", "2i", 0.4578, 0.0886, 0.8195], ["Pt", "2i", 0.0905, 0.8175, 0.3617]]}}, "values": {"formation_energy_eV_per_atom": -0.002, "energy_above_hull_meV_per_atom": 29, "cohesive_energy_eV_per_atom": 5.72, "band_gap_eV": 0.0, "states_at_fermi_level_per_eV_per_atom": 1.05, "unenhanced_sommerfeld_coefficient_mJ_per_K2_per_mol_of_atoms": 2.48, "density_g_per_cm3": 14.21, "volume_Å3_per_atom": 13.92, "magnetic_order": "none", "formation_energy_with_spin_orbit_eV_per_atom": -0.004, "band_gap_with_spin_orbit_eV": 0.0, "states_at_fermi_level_with_spin_orbit_per_eV_per_atom": 1.05, "dimensions_of_bonding": 3, "is_polar": false, "nearest_neighbours_Å": {"Ru–Ru": 2.6, "Ru–Rh": 2.63, "Rh–Rh": 2.66, "Rh–Pt": 2.69}, "neighbours": {"Ru1": "8 Rh (4 at 2.68, 2 at 2.69 and 2 at 2.70 Å), 2 Pt at 2.70 Å and 2 Ru at 2.70 Å [cuboctahedron]", "Ru2": "2 Ru at 2.60 and 2.70 Å, 7 Rh at 2.63 to 2.77 Å and 3 Pt (1 at 2.71, 1 at 2.74 and 1 at 2.76 Å) [cuboctahedron]", "Rh1": "4 Ru (1 at 2.66, 2 at 2.68 and 1 at 2.70 Å), 6 Rh at 2.66 to 2.75 Å and 2 Pt at 2.69 and 2.73 Å [cuboctahedron]", "Rh2": "3 Ru (1 at 2.63, 1 at 2.67 and 1 at 2.69 Å), 7 Rh at 2.68 to 2.76 Å and 2 Pt at 2.70 and 2.71 Å [cuboctahedron]", "Rh3": "5 Rh at 2.66 to 2.72 Å, 4 Ru at 2.68 to 2.77 Å and 3 Pt (1 at 2.69 and 2 at 2.72 Å) [cuboctahedron]", "Pt": "7 Rh at 2.69 to 2.73 Å, 4 Ru at 2.70 to 2.76 Å and 1 Pt at 2.71 Å [cuboctahedron]"}, "lowest_mixture_of_other_formulas": [{"formula": "RuRh2Pt", "space_group": "P4/mmm", "share_of_atoms": 0.727, "formation_energy_eV_per_atom": -0.04, "structure_is_from": "our own calculations"}, {"formula": "RuRh", "space_group": "P-3m1", "share_of_atoms": 0.156, "formation_energy_eV_per_atom": -0.008, "structure_is_from": "Alexandria"}, {"formula": "RuRh8", "space_group": "I4/mmm", "share_of_atoms": 0.117, "formation_energy_eV_per_atom": -0.002, "structure_is_from": "Alexandria"}], "energy_above_that_mixture_meV_per_atom": 29}, "notes_on_the_results": {"notes": ["No lower state came from starting with parallel or opposed spins."]}, "run_times": {"relaxation_and_ground_state": ["The learned potential PET-MAD, first guess at the structure, which DFT may not use (11 atoms): 7 s on 4 vCPUs (AMD EPYC).", "r²SCAN single point (11 atoms, 80 k-points, spin-polarised): 34 s on 4 vCPUs (Intel Xeon).", "r²SCAN single point, 21 runs: from 8 s (11 atoms, 240 k-points, spin-polarised, light settings) to 62 s (22 atoms, 120 k-points, spin-polarised, light settings) on 16 vCPUs, summing to 8.4 min.", "r²SCAN relaxation, 2 runs (11 atoms, 4 steps): 25 s (288 k-points) and 41 s (616 k-points) on 16 vCPUs (Intel Xeon).", "r²SCAN single point with band energies (11 atoms, 336 k-points, bands at 742 k-points): 23 s on 16 vCPUs (AMD EPYC).", "r²SCAN single point with density of states (11 atoms, 120 k-points, 960-point k-mesh for the density of states): 16 s on 16 vCPUs (Intel Xeon).", "r²SCAN+SOC single point with density of states (11 atoms, 120 k-points, 960-point k-mesh for the density of states): 1.9 min on 16 vCPUs (Intel Xeon).", "Together these used 3.3 vCPU-hours."]}}